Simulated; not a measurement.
{"formula": "Li4FeH6", "space_group": "Im-3m", "property": "Bader charges", "method": {"name": "r²SCAN, with Bader's analysis of the density", "program": "our DFT code", "known_error": "In our tests on over 100 crystals, our DFT code's and VASP's mean charges of an element differed by 0.01 e in the median, and by about 0.3 e at most, in perchlorates, where our DFT code's match a calculation with all the electrons."}, "notes": ["A Bader charge is not an oxidation state: in a salt it's usually smaller, and in an alloy it also counts how the atoms share the space.", "Our own script averages the atoms' charges, and gives any maximum of the density on a bond between two like atoms of a non-metal or metalloid to those atoms.", "The remaining notes are on the crystal's structure and ground state.", "The gap in r²SCAN is typically 20 to 30% too narrow, by our tests."], "caution": "The crystal's structure or ground state is in some doubt; see the notes after the results.", "values": {"mean_charges_e": {"Li": 0.87, "Fe": 0.21, "H": -0.62}, "mean_basin_volumes_Å3": {"Li": 3.6, "Fe": 11.9, "H": 11.3}}, "structure": {"cell": {"a": 5.732}, "sites": [["Li", "8c", 0.25, 0.25, 0.25], ["Fe", "2a", 0, 0, 0], ["H", "12e", 0.2787, 0, 0]], "relaxed_in": "r²SCAN", "starting_structure": "a calculated one, made by putting other elements into a structure from the Materials Project or the Crystallography Open Database and relaxing it with the learned potential PET-OMat"}, "ground_state": {"method": "r²SCAN", "program": "our DFT code", "energy_above_hull_meV_per_atom": 11, "magnetic_order": "none"}, "notes_on_the_results": {"notes": ["The remaining notes are on the crystal's structure and ground state.", "The crystal lies 11 meV per atom above another structure of this formula, one built by analogy with a form of Li₄RuH₆, in space group R-3c."]}, "run_times": {"this_property": ["Our DFT code, r²SCAN single point with Bader charges (11 atoms, 8×8×8 k-mesh): 10 s on 4 vCPUs (Intel Xeon)."]}}